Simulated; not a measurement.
{"formula": "Rb5Cl2F3", "space_group": "C2/m", "property": "relaxed structure and formation energy", "method": {"name": "r²SCAN+rVV10", "program": "dft"}, "notes": ["A learned potential took the relaxation's first steps, and DFT finished it. No distortion of lower symmetry was looked for, except any that an order of spins or orbitals brings, so the crystal may be unstable against one.", "The hull is built from a list of measured and predicted phases of these elements, in the same method. Most of those were relaxed by a learned potential and then loosely by DFT, which in a few left the potential's cell as it was.", "A label such as Rb1 counts that element's sites, in the structure's order.", "The formation energy is relative to bcc Rb, Cl₂ molecules and F₂ molecules.", "Our list of phases has no other structure of this formula, so none was compared.", "The gap of a halide in r²SCAN+rVV10 is typically 25 to 35% too narrow, by our tests."], "values": {"formation_energy_eV_per_atom": -2.637, "energy_above_hull_meV_per_atom": 25, "cohesive_energy_eV_per_atom": 3.58, "band_gap_eV": 5.67, "gap_is_direct": true, "least_direct_gap_eV": 5.67, "density_g_per_cm3": 3.38, "volume_Å3_per_atom": 27.24, "magnetic_order": "none", "dimensions_of_bonding": 3, "is_polar": false, "nearest_neighbours_Å": {"Rb–F": 2.68, "Rb–Cl": 3.26}, "neighbours": {"Rb1": "2 F at 2.69 Å (180° apart) and 4 Cl at 3.28 Å [RbF₂Cl₄ octahedron, angles 81 to 99°]", "Rb2": "3 F (1 at 2.73 and 2 at 2.85 Å) and 3 Cl (1 at 3.26 and 2 at 3.32 Å) [RbF₃Cl₃ octahedron, angles 80 to 97°]", "Rb3": "4 F (2 at 2.68, 1 at 2.82 and 1 at 2.88 Å) and 2 Cl at 3.36 Å [RbF₄Cl₂ octahedron, angles 79 to 106°]", "Cl": "7 Rb at 3.26 to 3.36 Å", "F1": "6 Rb (4 at 2.85 and 2 at 2.88 Å)", "F2": "5 Rb at 2.68 to 2.82 Å"}, "shortest_distances_of_other_pairs_Å": {"Rb–Rb": 3.76}, "lowest_mixture_of_other_formulas": [{"formula": "RbF", "space_group": "Fm-3m", "share_of_atoms": 0.6, "formation_energy_eV_per_atom": -2.916, "structure_is_from": "the Materials Project"}, {"formula": "RbCl", "space_group": "Pm-3m", "share_of_atoms": 0.4, "formation_energy_eV_per_atom": -2.282, "structure_is_from": "the Materials Project"}], "energy_above_that_mixture_meV_per_atom": 25}, "structure": {"cell": {"a": 14.809, "b": 4.268, "c": 10.551, "beta": 125.22}, "sites": [["Rb", "2a", 0, 0, 0], ["Rb", "4i", 0.0795, 0, 0.4111], ["Rb", "4i", 0.3059, 0, 0.1853], ["Cl", "4i", 0.3282, 0, 0.7311], ["F", "2d", 0, 0.5, 0.5], ["F", "4i", 0.1162, 0, 0.8766]], "relaxed_in": "r²SCAN+rVV10", "before_relaxation": {"source": "a calculated one from the Alexandria database", "space_group": "C2/m", "cell": {"a": 15.218, "b": 4.33, "c": 10.889, "beta": 125.33}, "sites": [["Rb", "2a", 0, 0, 0], ["Rb", "4i", 0.0795, 0, 0.4109], ["Rb", "4i", 0.3087, 0, 0.1846], ["Cl", "4i", 0.3266, 0, 0.7315], ["F", "2d", 0, 0.5, 0.5], ["F", "4i", 0.1144, 0, 0.8774]]}}, "notes_on_the_results": {"notes": ["The RbCl in the mixture lies 5 meV per atom below its usual form, which is in space group Fm-3m (COD 9009736).", "The relaxed crystal is itself among the listed phases, one from Alexandria.", "No moments survive from a start with parallel spins.", "The band gap is direct, at Γ."], "on_the_method": {"known_error": "On compounds with a large volume per atom in our tests, it missed measured formation enthalpies by 0.06 eV per atom and volumes by 1.7% on average. Its competing phases and elements may have used any of our builds. Put on one zero, their energies agreed within 0.13 meV per atom in nine of ten, but about one magnetic run in fifty ended in another state."}}, "run_times": {"relaxation_and_ground_state": ["The learned potential PET-MAD, first guess at the structure, which DFT may not use (10 atoms): 9 s on 4 vCPUs (AMD EPYC).", "r²SCAN+rVV10 single point (10 atoms, 40 k-points, spin-polarised): 14 s on 4 vCPUs (Intel Xeon).", "r²SCAN+rVV10 single point (10 atoms, 144 k-points): 8 s on 16 vCPUs (Intel Xeon).", "r²SCAN+rVV10 relaxation (10 atoms, 40 k-points, 5 steps): 15 s on 16 vCPUs (Intel Xeon).", "r²SCAN+rVV10 single point with band energies (10 atoms, 40 k-points, bands at 86 k-points): 9 s on 16 vCPUs (Intel Xeon).", "r²SCAN+rVV10 single point with band energies (10 atoms, 40 k-points, bands at 5 k-points): 9 s on 4 vCPUs (Intel Xeon).", "Together these used 11 vCPU-minutes."]}}